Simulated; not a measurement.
{"formula": "Al2AmSi2O8", "space_group": "P-3c1", "property": "band gap", "method": {"name": "HSE06, without phonons or spin–orbit coupling", "program": "our DFT code", "known_error": "We have no test on such magnets, and in our tests on four magnetic dioxides of actinides HSE06 missed the measured gap by 0.3 eV on average."}, "notes": ["The least direct gap is taken within one spin.", "With americium this gap may depend on the code: in our one test, of its diiodide, VASP's was 0.4 eV narrower than our DFT code's.", "HSE06 with spin–orbit coupling isn't set up here for magnets.", "Spin–orbit coupling, which is left out, may change this gap.", "The remaining notes are on the crystal's structure and ground state.", "Nearly all the compounds of Am from which the hull is built are copies of like elements' compounds, so a missing competing phase is likelier than usual.", "A partly filled 5f shell has several states in r²SCAN, and a calculation can end in one that is up to 0.1 eV per atom above the lowest, with another gap and another ranking of the magnetic orders. In our tests against measurement, r²SCAN bound trivalent americium too weakly, by about 0.8 eV for each Am atom, and tetravalent by 0.4. So it can make americium divalent where it really isn't.", "The ground state's moments on americium are the spins alone, without the orbital moments that spin–orbit coupling brings. In trivalent americium, the usual kind, the orbital moment cancels the spin, so americium may really have no moment.", "r²SCAN puts the filled 5f levels of americium too high and the empty ones too low, so the real gap may be much wider than r²SCAN's, as it was by 1.5 to 2 eV in our tests of three dioxides.", "r²SCAN can choose the wrong magnetic order, or give one to a crystal that really has none."], "caution": "The crystal's structure or ground state is in some doubt; see the notes after the results.", "structure": {"cell": {"a": 5.22, "c": 15.267}, "sites": [["Al", "4d", "1/3", "2/3", 0.1449], ["Am", "2b", 0, 0, 0], ["Si", "4d", "1/3", "2/3", 0.3603], ["O", "4d", "1/3", "2/3", 0.2564], ["O", "12g", 0.0122, 0.4152, 0.3989]], "relaxed_in": "r²SCAN", "starting_structure": "a guess, made by putting other elements into another crystal's structure, with its cell estimated from like compounds, by learned potentials and a fit to DFT's volumes"}, "values": {"band_gap_eV": 1.93, "gap_type": "indirect", "valence_top_at": "M", "conduction_bottom_at": "Γ", "least_direct_gap_eV": 1.98, "least_direct_gap_at": "Γ", "band_gap_with_spin_orbit_eV": null}, "ground_state": {"method": "r²SCAN", "program": "our DFT code", "energy_above_hull_meV_per_atom": 1, "band_gap_eV": 0.41, "band_gap_with_spin_orbit_eV": 0.0, "magnetic_order": "ferromagnetic", "kind_of_order_is_decided_in_this_method": false}, "notes_on_the_results": {"notes": ["Both edges belong to the majority spin.", "The remaining notes are on the crystal's structure and ground state.", "The magnetic order is undecided, since the lowest states are too close to rank with confidence.", "The gap depends on the order: in r²SCAN and on the same k-points, another state, with opposed spins and no net moment, has a gap that is 0.11 eV wider."]}, "run_times": {"this_property": ["Our DFT code, HSE06 single point with band energies (26 atoms, 36 k-points, bands at 3 k-points, spin-polarised): 4.9 min on 16 vCPUs (Intel Xeon).", "Our DFT code, PBEsol+U single point (26 atoms, 9 k-points, spin-polarised): 20 s on 4 vCPUs (Intel Xeon).", "Our DFT code, HSE06 single point (26 atoms, 36 k-points, spin-polarised): 2.9 min on 16 vCPUs (Intel Xeon).", "Together these used 2.1 vCPU-hours."]}}